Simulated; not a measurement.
{"formula": "Ba2PtO3", "space_group": "Immm", "property": "effective masses", "method": {"name": "r²SCAN without spin–orbit coupling or phonons, as the bare bands' conductivity masses, averaged over each edge's carriers at 300 K", "program": "The DFT code and BoltzTraP2 26.3.1"}, "notes": ["A carrier's mass is the harmonic mean over directions.", "The distance to the next band is the least at one k-point, among the states within 0.1 eV of the edge.", "Spin–orbit coupling on its heavy atoms can change the masses markedly.", "Values are capped at 50 mₑ. A heavier mass is only rough, and the interpolation's noise can make it far too light.", "Coordinates of k are in the reciprocal axes of the conventional cell."], "caution": "Some of these results are doubtful; see the notes after them.", "structure": {"cell": {"a": 3.903, "b": 4.079, "c": 13.294}, "sites": [["Ba", "4i", 0, 0, 0.3548], ["Pt", "2a", 0, 0, 0], ["O", "2d", 0.5, 0, 0.5], ["O", "4i", 0, 0, 0.1554]], "relaxed_in": "r²SCAN", "starting_structure": "a calculated one, made by putting other elements into a structure from the Materials Project or the Crystallography Open Database and relaxing it with the learned potential PET-OMat"}, "values": {"electron_mass_mₑ": 0.39, "electron_masses_by_direction_mₑ": {"along b": 0.14, "along c": 3.9, "along a": 9.7}, "electron_density_of_states_mass_mₑ": 1.7, "effective_density_of_conduction_states_at_300_K_per_cm3": 5.3e+19, "conduction_bottom_at": "zone-boundary point k = (0, 0, 1)", "distance_to_the_next_conduction_band_eV": 1.84, "hole_mass_mₑ": 1.7, "hole_masses_by_direction_mₑ": {"along b": 0.82, "along a": 2.0, "along c": "over 50"}, "hole_density_of_states_mass_mₑ": 3.5, "effective_density_of_valence_states_at_300_K_per_cm3": 1.6e+20, "valence_top_at": "zone-boundary point k = (0.5, 0.5, 0)", "distance_to_the_next_valence_band_eV": 0.29}, "ground_state": {"method": "r²SCAN", "program": "dft", "energy_above_hull_meV_per_atom": 0, "magnetic_order": "none"}, "notes_on_the_results": {"notes": ["Holes, whose edge lies at the zone-boundary point k = (0.5, 0.5, 0): 0.82 mₑ along b, 2.03 along a and 74 along c, with a harmonic mean of 1.74. Their density-of-states mass, with all bands and valleys, is 3.48 mₑ. At the edge's own wavevector, the next band lies 0.40 eV lower. Among the states within 0.1 eV of the edge, that vertical distance falls to about 0.29 eV.", "The gap of these bands, 0.38 eV, is well under HSE06's with spin–orbit coupling, 1.71, so a light band's mass is probably too light.", "The remaining notes are on the crystal's structure and ground state.", "In r²SCAN, a gap as narrow as this crystal's is often half the real one, or less."], "on_the_method": {"known_error": "These bands' gap is far from HSE06's, which our tests don't cover, and a light band's mass can then be off by a factor of two or more."}}, "run_times": {"this_property": ["r²SCAN single point with band energies, 5 runs (6 atoms, 240 k-points): from 6 s (bands at 93 k-points) to 14 s (bands at 251 k-points) on 4 vCPUs (AMD EPYC), summing to 46 s.", "BoltzTraP2, band interpolation and Boltzmann transport (6 atoms, 3 bands, 586 irreducible k-points): 6 s on 4 vCPUs (Intel Xeon).", "Together these used 3.5 vCPU-minutes."]}}